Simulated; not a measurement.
{"formula": "La5Zn5Ga2", "space_group": "C2/m", "property": "relaxed structure and formation energy", "method": {"name": "r²SCAN", "program": "dft", "known_error": "On alloys and other crystals with few anions or none in our tests, it missed measured formation enthalpies by 0.05 eV per atom and volumes by 1.5% on average. Its competing phases and elements may have used any of our builds. Put on one zero, their energies agreed within 0.13 meV per atom in nine of ten, but about one magnetic run in fifty ended in another state."}, "notes": ["A learned potential took the relaxation's first steps, and DFT finished it. No distortion of lower symmetry was looked for, except any that an order of spins or orbitals brings, so the crystal may be unstable against one.", "The hull is built from a list of measured and predicted phases of these elements, in the same method. Most of those were relaxed by a learned potential and then loosely by DFT, which in a few left the potential's cell as it was.", "The states at the Fermi level are averaged over about 0.1 eV.", "A label such as La1 counts that element's sites, in the structure's order.", "The formation energy is relative to double hcp La, hcp Zn and α-Ga.", "Our list of phases has no other structure of this formula, so none was compared."], "values": {"formation_energy_eV_per_atom": -0.392, "energy_above_hull_meV_per_atom": 94, "cohesive_energy_eV_per_atom": 3.12, "band_gap_eV": 0.0, "states_at_fermi_level_per_eV_per_atom": 0.84, "unenhanced_sommerfeld_coefficient_mJ_per_K2_per_mol_of_atoms": 1.98, "density_g_per_cm3": 6.28, "volume_Å3_per_atom": 25.56, "magnetic_order": "none", "dimensions_of_bonding": 3, "is_polar": false, "nearest_neighbours_Å": {"Zn–Ga": 2.56, "Zn–Zn": 2.67, "La–Ga": 3.13, "La–Zn": 3.13}, "neighbours": {"La1": "4 Ga at 3.19 Å, 6 Zn (4 at 3.31 and 2 at 3.41 Å) and 2 La at 4.00 Å", "La2": "7 Zn at 3.13 to 3.36 Å, 3 Ga (1 at 3.22 and 2 at 3.26 Å) and 2 La at 3.29 and 4.00 Å", "La3": "1 Ga at 3.13 Å, 7 Zn at 3.19 to 3.50 Å and 1 La at 3.29 Å", "Zn1": "2 Zn at 2.67 Å (180° apart) and 8 La (4 at 3.36 and 4 at 3.50 Å)", "Zn2": "2 Ga at 2.56 Å, 1 Zn at 2.67 Å and 6 La (2 at 3.13, 3 at 3.24 and 1 at 3.41 Å)", "Zn3": "1 Ga at 2.68 Å and 7 La at 3.18 to 3.31 Å", "Ga": "3 Zn (2 at 2.56 and 1 at 2.68 Å) and 6 La at 3.13 to 3.26 Å"}, "lowest_mixture_of_other_formulas": [{"formula": "LaZn2", "space_group": "Imma", "share_of_atoms": 0.625, "formation_energy_eV_per_atom": -0.4, "structure_is_from": "the Materials Project"}, {"formula": "LaGa", "space_group": "Cmcm", "share_of_atoms": 0.208, "formation_energy_eV_per_atom": -0.69, "structure_is_from": "the Materials Project"}, {"formula": "La5Ga3", "space_group": "P4/ncc", "share_of_atoms": 0.167, "formation_energy_eV_per_atom": -0.557, "structure_is_from": "the Materials Project"}], "energy_above_that_mixture_meV_per_atom": 94}, "structure": {"cell": {"a": 15.863, "b": 4.33, "c": 11.576, "beta": 129.5}, "sites": [["La", "2a", 0, 0, 0], ["La", "4i", 0.301, 0, 0.397], ["La", "4i", 0.3799, 0, 0.1943], ["Zn", "2c", 0, 0, 0.5], ["Zn", "4i", 0.0766, 0, 0.3504], ["Zn", "4i", 0.2986, 0, 0.8617], ["Ga", "4i", 0.3959, 0, 0.7395]], "relaxed_in": "r²SCAN", "before_relaxation": {"source": "a calculated one from the Alexandria database", "space_group": "C2/m", "cell": {"a": 15.989, "b": 4.424, "c": 11.784, "beta": 132.31}, "sites": [["La", "2a", 0, 0, 0], ["La", "4i", 0.3046, 0, 0.3975], ["La", "4i", 0.3825, 0, 0.1939], ["Zn", "2c", 0, 0, 0.5], ["Zn", "4i", 0.0828, 0, 0.3537], ["Zn", "4i", 0.2974, 0, 0.8633], ["Ga", "4i", 0.3898, 0, 0.736]]}}, "notes_on_the_results": {"notes": ["No lower state came from starting with parallel or opposed spins."]}, "run_times": {"relaxation_and_ground_state": ["The learned potential PET-MAD, first guess at the structure, which DFT may not use (12 atoms): 13 s on 4 vCPUs (AMD EPYC).", "r²SCAN single point, 3 runs (12 atoms): from 22 s (120 k-points, light settings) to 56 s (40 k-points, spin-polarised) on 4 vCPUs (Intel Xeon), summing to 1.7 min.", "r²SCAN single point, 16 runs: from 11 s (12 atoms, 160 k-points, light settings) to 56 s (24 atoms, 72 k-points, spin-polarised, light settings) on 16 vCPUs (Intel Xeon), summing to 7.8 min.", "r²SCAN relaxation (12 atoms, 160 k-points, 8 steps): 36 s on 16 vCPUs (Intel Xeon).", "r²SCAN single point with band energies (12 atoms, 160 k-points, bands at 225 k-points): 32 s on 16 vCPUs (Intel Xeon).", "Together these used 2.5 vCPU-hours."]}}